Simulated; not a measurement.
{"formula": "Cs4Ga2Se5", "space_group": "P-1", "property": "spin–orbit splittings at the band edges", "method": {"name": "r²SCAN with spin–orbit coupling", "program": "dft", "known_error": "In our tests on 11 semiconductors with no atom heavier than tellurium, r²SCAN's split-off energies were typically 5% under the measured ones (in Carrier and Wei, arXiv:cond-mat/0403409), while its gaps are usually too narrow, and its spin splittings have had only one test against measurement (Sakano et al., arXiv:1205.3005)."}, "notes": ["The bands, and so the gap, were made self-consistent with spin–orbit coupling, with no atom moved.", "The crystal has an inversion, which with time reversal keeps every level twofold, so no band's spins are split.", "Coordinates of k are in the reciprocal axes of the conventional cell.", "The remaining notes are on the crystal's structure and ground state.", "The gap in r²SCAN+rVV10 is typically 20 to 30% too narrow, by our tests."], "structure": {"cell": {"a": 7.726, "b": 9.436, "c": 11.179, "alpha": 75.84, "beta": 87.34, "gamma": 80.62}, "sites": [["Cs", "2i", 0.0375, 0.1155, 0.2459], ["Cs", "2i", 0.2127, 0.5763, 0.3683], ["Cs", "2i", 0.4194, 0.8249, 0.5885], ["Cs", "2i", 0.4176, 0.7918, 0.9981], ["Ga", "2i", 0.0947, 0.4127, 0.9015], ["Ga", "2i", 0.2723, 0.2186, 0.7088], ["Se", "2i", 0.092, 0.1602, 0.9003], ["Se", "2i", 0.1382, 0.1922, 0.5315], ["Se", "2i", 0.2034, 0.4543, 0.0885], ["Se", "2i", 0.2687, 0.4837, 0.7191], ["Se", "2i", 0.4422, 0.9166, 0.2623]], "relaxed_in": "r²SCAN+rVV10", "starting_structure": "a measured one from the Crystallography Open Database"}, "values": {"r²SCAN_gap_without_the_coupling_eV": 2.71, "r²SCAN_gap_with_the_coupling_eV": 2.68, "valence_top_at": "near k = (0.17, 0.08, 0.08)", "conduction_bottom_at": "near k = (0.35, 0.31, −0.02)", "valence_spin_splitting_meV": 0, "valence_spin_splitting_coefficient_α_eV_Å": 0, "conduction_spin_splitting_meV": 0, "conduction_spin_splitting_coefficient_α_eV_Å": 0}, "ground_state": {"method": "r²SCAN+rVV10", "program": "dft", "energy_above_hull_meV_per_atom": 3, "magnetic_order": "none"}, "notes_on_the_results": {"notes": ["Without the coupling, neither edge is a threefold level that lies clear of the other bands, so no split-off energy is given."]}, "run_times": {"this_property": ["r²SCAN single point, 2 runs (22 atoms): 11 s (18 k-points) and 26 s (60 k-points) on 16 vCPUs (AMD EPYC).", "r²SCAN single point with band energies, 2 runs (22 atoms, 18 k-points): 20 s (bands at 31 k-points) and 31 s (bands at 65 k-points) on 16 vCPUs (AMD EPYC).", "r²SCAN+SOC single point with band energies (22 atoms, 18 k-points, with a search for the band edges over many further k-points): 46 s on 16 vCPUs (AMD EPYC).", "Together these used 36 vCPU-minutes."]}}